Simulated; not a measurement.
{"material": "amorphous Ta₂O₅", "defect": "La in place of Ta", "method": "These results are calculated by density functional theory, in the hybrid HSE06 unless a key names another functional. The film is modelled by 6 periodic cells, with no surface, which were chosen from 8 for a low energy and a wide gap. First the learned potential PET-MAD-S 1.6 quenched them from the melt at about 70 K/ps, with springs to keep hot anions from pairing. r²SCAN then aged each by keeping whichever of over 100 local disturbances lowered it, and r²SCAN+rVV10 relaxed it to zero stress. Plain r²SCAN then relaxed its atoms once more. Each site is a random Ta atom of a cell. The film only relaxes about the defect, and isn't melted or annealed with it, so an impurity that was there during growth may be bonded otherwise. Our plane-wave PAW DFT code relaxed each charge at fixed volume and spin, first in r²SCAN (500 eV) from distorted starts and from the neighbouring charges' structures, and then in HSE06 (450 eV) from the best of those, at Γ. Spin–orbit coupling and zero-point motion are left out. Charged cells have Kumagai and Oba's correction, and vertical levels that of Gake et al., both in our own code, with the film's dielectric constants from perturbation theory in r²SCAN, at Γ in one to three of its cells.", "known_error": "In our tests, mostly on vacancies, H and main-group guests in oxides and nitrides, a site's thermodynamic level in HSE06 moved by 0.05 eV in VASP at the same structures (root mean square), by 0.2 in a cell four times as large, and by 0.2 with 60% more starts, which moved a mean of six sites by 0.1. Most hardly moved, and a few by 1 eV or more. Those starts moved HSE06's vertical levels by 0.4 eV, and formation energies in both HSE06 and r²SCAN by 0.2, apart from two sites in Si₃N₄. Where we compared them, HSE06's gaps of such cells lay from about 1.5 eV under measured ones (SiO₂ and AlN) to about 1 over (Nb₂O₅), so whether a level near an edge is in a real film's gap isn't settled.", "check_against_measurements": "In HSE06, eleven vertical levels in amorphous oxides were 0.9 eV from measured absorption, photoemission and detrapping energies (root mean square), which misses our bar of 0.6, though an absorption also has the attraction that these leave out. The error in a change was 1.2 eV, against 2.1 for predicting none. HSE06's thermodynamic levels in two silicate glasses failed against redox potentials in melts: under 80% of pairs were in order, and changes were worse than predicting none. A melt compensates each charge and these cells don't, and the errors follow the defect's charge, by about 1 eV for each unit.", "definitions": "A level is the Fermi level at which two relaxed charges are equal in energy, whatever barrier lies between them. A vertical level keeps the atoms of its first charge, and has no attraction between electron and hole. Each method's edges are its own highest filled and lowest empty levels of the same cell with nothing added. They can be tail states, and they and the film's own traps can lie on the miscoordinated atoms that a fast quench leaves. U is the level at which a charge gains an electron less that at which it loses one. It is given only at sites where every carrier is on or beside the defect, and the spin on the La changes in both steps with no bond between anions made or broken, so its mean needn't be the difference of the mean levels. A carrier counts as spread if under about half of it lies in a sphere of 15 atoms' volume. So small a cell can't hold a shallow, hydrogen-like state. A state with no unpaired electron is spin-restricted. Each method has its own state of each charge, which is the lowest that it found, except that one with a spread carrier has to be 0.7 eV lower to count, and one with a carrier trapped elsewhere 0.5 eV. Charges that weren't tried can be lower, as the film itself can trap further carriers. A bond is any contact within 0.45 Å of the covalent radii's sum that no third atom bridges at over 80°. Formation energies have the Fermi level at the method's own valence edge, and exchange atoms with double hcp La and bcc Ta. They leave out what the glass itself gained, where undoing the defect shows a gain. If the La held all the change, its formal valence would be the charge plus 5. An atom's spin or share is that in its Voronoi cell.", "charges_tried": ["0", "−1", "−2"], "site": "2 of 6", "place_angstrom": [7.82, 4.61, 3.48], "bonds_of_the_Ta_that_was_there_in_r2scan": "O at 1.81, O at 1.83, O at 1.96, O at 2.04, O at 2.07, O at 2.75 Å", "the_host_cells_atoms_by_number_of_bonds_in_r2scan": {"O": {"2": 39, "3": 36}, "Ta": {"5": 3, "6": 19, "7": 7, "8": 1}}, "structure_before_relaxing_made_from_the_r2scan_host": {"lattice_angstrom": [[10.972, 0.326, 0.178], [0.326, 10.692, 0.306], [0.178, 0.302, 11.403]], "positions_angstrom": {"O1": [9.12, 1.11, 5.41], "O2": [6.64, 9.66, 9.04], "O3": [6.94, 6.23, 7.43], "O4": [2.41, 11.3, 6.2], "O5": [-0.69, 6.85, 5.86], "O6": [0.71, 10.57, 8.87], "O7": [4.7, 2.61, 10.35], "O8": [5.0, 7.22, 8.99], "O9": [5.05, 10.96, 4.93], "O10": [4.13, 5.21, 5.41], "O11": [1.78, 2.2, 9.85], "O12": [7.24, 2.14, 0.61], "O13": [6.12, 8.64, 3.87], "O14": [2.3, 6.56, 7.61], "O15": [3.1, 6.68, 10.69], "O16": [1.21, -0.17, 0.06], "O17": [9.2, 5.9, 4.28], "O18": [11.85, 8.94, 10.78], "O19": [10.72, 2.73, 11.84], "O20": [6.11, 3.66, 3.48], "O21": [3.36, 7.73, 4.37], "O22": [10.75, 1.38, 3.61], "O23": [0.74, 7.41, 3.54], "O24": [1.09, 4.45, 0.43], "O25": [10.9, 8.22, 8.24], "O26": [6.83, 5.93, 4.72], "O27": [7.34, 10.65, 6.46], "O28": [9.76, 2.86, 9.66], "O29": [2.49, 4.42, 9.53], "O30": [5.36, 8.13, 11.57], "O31": [5.08, 6.54, 2.51], "O32": [4.83, 9.87, 7.11], "O33": [9.37, 0.71, 1.64], "O34": [8.5, 4.32, 6.14], "O35": [7.92, 8.31, 6.05], "O36": [9.06, 9.84, 4.25], "O37": [0.17, 4.16, 8.31], "O38": [1.68, 2.04, 1.8], "O39": [10.62, 2.53, 6.91], "O40": [9.73, 5.13, 11.0], "O41": [7.64, 4.14, 8.94], "O42": [5.32, 7.67, 6.09], "O43": [-1.21, 10.54, 10.7], "O44": [2.3, 7.06, 1.43], "O45": [9.37, 5.84, 7.84], "O46": [1.03, 5.11, 5.94], "O47": [9.27, 8.24, 10.52], "O48": [0.05, 4.51, 2.79], "O49": [8.17, 2.11, 7.61], "O50": [3.13, 0.96, 8.37], "O51": [4.05, 9.06, 2.14], "O52": [7.53, 6.54, 10.31], "O53": [1.52, 9.93, 2.88], "O54": [2.13, 5.14, 3.78], "O55": [3.35, 3.11, 3.4], "O56": [2.87, 3.1, 7.06], "O57": [10.34, 6.9, 1.13], "O58": [4.72, 1.64, 1.7], "O59": [1.23, 2.74, 4.7], "O60": [5.44, 5.37, 10.97], "O61": [3.26, 9.29, 9.56], "O62": [6.61, 10.23, 1.36], "O63": [3.38, 4.55, 1.39], "O64": [5.05, 10.72, 10.9], "O65": [4.38, 2.5, 5.35], "O66": [4.72, 4.62, 8.47], "O67": [7.19, 1.25, 9.94], "O68": [7.52, 7.62, 1.45], "O69": [7.94, 5.13, 1.75], "O70": [11.21, 10.17, 6.13], "O71": [0.66, 6.06, 9.71], "O72": [6.82, 1.14, 3.43], "O73": [8.72, 3.01, 3.49], "O74": [9.09, 10.19, 8.16], "O75": [5.35, 1.66, 7.69], "Ta76": [2.46, 8.34, 2.86], "Ta77": [4.45, 6.31, 12.17], "Ta78": [5.12, 9.08, 9.89], "Ta79": [0.24, 5.82, 4.24], "Ta80": [0.33, 6.09, 7.58], "Ta81": [2.77, 3.79, 5.21], "Ta82": [5.98, 8.61, 1.94], "Ta83": [0.95, 6.64, -0.04], "Ta84": [8.39, 6.34, 6.15], "Ta85": [1.78, 3.88, 2.24], "Ta86": [0.42, 0.71, 1.55], "Ta87": [5.6, 1.16, 0.05], "Ta88": [11.29, 4.23, 10.46], "Ta89": [8.83, 1.56, -0.27], "Ta90": [9.37, 9.85, 6.15], "Ta91": [8.78, 6.74, 11.74], "Ta92": [8.68, 1.03, 3.46], "Ta93": [0.26, 1.14, 5.36], "Ta94": [10.26, 9.46, 9.58], "Ta95": [5.11, 2.06, 3.51], "Ta96": [3.45, 2.87, 8.94], "Ta97": [7.32, 11.47, 8.37], "Ta98": [3.45, 6.04, 8.92], "Ta99": [6.5, 5.53, 9.11], "Ta100": [6.09, 9.38, 5.7], "Ta101": [3.84, 0.93, 6.44], "Ta102": [4.97, 6.63, 4.59], "Ta103": [2.15, 10.82, 9.91], "Ta104": [9.28, 3.69, 7.79], "La105": [7.82, 4.61, 3.48]}}, "gap_in_hse06_ev": 4.84, "gap_in_r2scan_ev": 3.73, "levels": [{"charges": "0/−1", "above_valence_edge_in_hse06_ev": 2.5, "below_conduction_edge_in_hse06_ev": 2.35, "above_valence_edge_in_r2scan_ev": 1.54, "notes_on_hse06": ["Here the spin changes on the atoms beside the La, and hardly on the La itself."]}, {"charges": "−1/−2", "above_valence_edge_in_hse06_ev": 1.4, "below_conduction_edge_in_hse06_ev": 3.44, "above_valence_edge_in_r2scan_ev": 0.76, "notes_on_hse06": ["Here the spin changes on the atoms beside the La, and hardly on the La itself."]}, {"charges": "0/−2", "above_valence_edge_in_hse06_ev": 1.95, "below_conduction_edge_in_hse06_ev": 2.9, "above_valence_edge_in_r2scan_ev": 1.15}], "vertical_levels": [{"from_charge": "−1", "to_charge": "−2", "above_valence_edge_in_hse06_ev": 3.34, "below_conduction_edge_in_hse06_ev": 1.51}], "states_in_hse06": [{"charge": "0", "unpaired_electrons": 0, "carriers": "on or beside the defect", "lowest_of_the_charges_tried_at_fermi_levels": "below 1.95 eV", "formation_energy_in_r2scan_ev": 2.26, "bonds_of_the_added_La": "O at 2.19, O at 2.34, O at 2.39, O at 2.44, O at 2.49, O at 2.69, O at 3.07 Å", "new_bonds_between_anions": ["O40–O69 at 1.44 Å"], "unpaired_electrons_tried_in_either_method": [0, 2], "starts": {"HSE06": 2, "r²SCAN": 24}, "largest_force_ev_per_angstrom": 0.016, "relaxed_positions_of_atoms_that_moved_over_0.15_angstrom": {"O1": [8.99, 1.2, 5.33], "O6": [0.82, 10.67, 8.8], "O9": [4.85, 10.71, 5.04], "O12": [7.21, 1.98, 0.69], "O14": [2.36, 6.52, 7.44], "O17": [9.25, 6.18, 4.28], "O18": [11.92, 9.12, 10.71], "O20": [5.88, 3.69, 3.11], "O23": [0.79, 7.52, 3.62], "O32": [4.83, 9.84, 7.31], "O34": [8.64, 4.4, 6.15], "O38": [1.55, 2.14, 1.81], "O40": [9.72, 5.33, 10.75], "O43": [-1.09, 10.64, 10.63], "O44": [2.17, 7.24, 1.4], "O47": [9.25, 8.55, 10.35], "O48": [0.01, 4.68, 2.75], "O49": [8.05, 2.24, 7.62], "O52": [7.42, 6.81, 10.05], "O53": [1.72, 10.06, 2.96], "O57": [10.34, 7.01, 0.88], "O58": [4.65, 1.48, 1.64], "O60": [5.65, 5.27, 11.11], "O62": [6.66, 10.06, 1.32], "O63": [3.29, 4.67, 1.41], "O65": [4.31, 2.36, 5.25], "O68": [7.53, 7.27, 1.46], "O69": [8.68, 4.78, 0.48], "O70": [11.06, 10.23, 6.17], "O71": [1.07, 6.26, 9.54], "O72": [6.69, 1.14, 3.55], "O73": [8.71, 2.98, 3.15], "O74": [9.09, 10.38, 8.11], "Ta77": [4.59, 6.26, 12.14], "Ta83": [1.01, 6.82, -0.12], "Ta88": [11.52, 3.98, 10.42], "Ta90": [9.21, 9.91, 6.01], "Ta91": [8.76, 7.07, 11.35], "Ta92": [8.57, 1.2, 3.4], "Ta94": [10.36, 9.69, 9.33], "Ta95": [5.05, 2.15, 3.38], "Ta98": [3.26, 6.02, 8.94], "Ta103": [2.19, 10.68, 10.0], "La105": [7.87, 4.98, 2.82]}}, {"charge": "−1", "unpaired_electrons": 1, "carriers": "on or beside the defect", "formation_energy_in_r2scan_ev": 3.79, "correction_included_in_hse06_ev": -0.02, "bonds_of_the_added_La": "O at 2.21, O at 2.31, O at 2.36, O at 2.37, O at 2.42, O at 2.78, O at 3.04 Å", "atoms_with_most_spin": [{"atom": "O69", "spin": 0.51, "from_the_added_atom_angstrom": 2.3, "bonds": "Ta at 1.93, La at 2.31 Å"}, {"atom": "O40", "spin": 0.47, "from_the_added_atom_angstrom": 4.2, "bonds": "Ta at 2.02, Ta at 2.02 Å"}], "other_minima": [{"uncorrected_energy_over_this_in_hse06_ev": 0.33, "unpaired_electrons": 1}], "unpaired_electrons_tried_in_either_method": [1], "starts": {"HSE06": 3, "r²SCAN": 10}, "largest_force_ev_per_angstrom": 0.016, "relaxed_positions_of_atoms_that_moved_over_0.15_angstrom": {"O9": [4.91, 10.8, 4.99], "O12": [7.22, 1.96, 0.68], "O14": [2.39, 6.49, 7.43], "O15": [3.19, 6.64, 10.81], "O17": [9.25, 6.19, 4.3], "O18": [11.91, 9.1, 10.74], "O20": [5.87, 3.58, 3.23], "O23": [0.8, 7.54, 3.63], "O31": [5.21, 6.43, 2.53], "O38": [1.56, 2.15, 1.79], "O40": [9.95, 5.42, 10.58], "O44": [2.16, 7.21, 1.43], "O47": [9.31, 8.38, 10.32], "O48": [0.01, 4.68, 2.77], "O49": [8.07, 2.22, 7.62], "O51": [4.17, 8.93, 2.13], "O52": [7.41, 6.78, 10.09], "O53": [1.76, 10.07, 2.92], "O55": [3.2, 3.06, 3.38], "O57": [10.34, 7.0, 0.94], "O58": [4.65, 1.45, 1.64], "O60": [5.62, 5.25, 11.1], "O62": [6.68, 10.04, 1.31], "O68": [7.56, 7.27, 1.48], "O69": [8.35, 4.77, 0.69], "O71": [1.14, 6.27, 9.53], "O72": [6.71, 1.06, 3.5], "O73": [8.73, 2.93, 3.22], "Ta77": [4.59, 6.24, 12.16], "Ta82": [6.04, 8.48, 1.99], "Ta83": [0.99, 6.79, -0.09], "Ta88": [11.46, 4.08, 10.43], "Ta90": [9.26, 9.89, 6.03], "Ta91": [8.78, 6.85, 11.4], "Ta92": [8.59, 1.15, 3.4], "Ta94": [10.33, 9.6, 9.39], "Ta98": [3.25, 6.02, 8.96], "La105": [7.81, 4.92, 2.93]}}, {"charge": "−2", "unpaired_electrons": 0, "lowest_of_the_charges_tried_at_fermi_levels": "above 1.95 eV", "formation_energy_in_r2scan_ev": 4.56, "correction_included_in_hse06_ev": 0.06, "bonds_of_the_added_La": "O at 2.20, O at 2.21, O at 2.37, O at 2.37, O at 2.40, O at 3.02, O at 3.10, O at 3.13 Å", "unpaired_electrons_tried_in_either_method": [0], "starts": {"HSE06": 3, "r²SCAN": 9}, "largest_force_ev_per_angstrom": 0.026, "relaxed_positions_of_atoms_that_moved_over_0.15_angstrom": {"O5": [-0.61, 6.97, 5.95], "O9": [4.94, 10.83, 4.99], "O12": [7.22, 1.99, 0.68], "O14": [2.4, 6.5, 7.44], "O15": [3.2, 6.68, 10.85], "O17": [9.27, 6.26, 4.33], "O20": [5.9, 3.55, 3.34], "O23": [0.83, 7.58, 3.67], "O26": [6.84, 6.06, 4.85], "O30": [5.48, 8.05, 11.56], "O31": [5.26, 6.44, 2.53], "O34": [8.64, 4.4, 6.13], "O38": [1.55, 2.18, 1.79], "O40": [10.04, 5.43, 10.61], "O44": [2.1, 7.21, 1.46], "O47": [9.21, 8.42, 10.42], "O48": [0.02, 4.68, 2.81], "O51": [4.18, 8.9, 2.09], "O52": [7.44, 6.74, 10.07], "O53": [1.81, 10.1, 2.89], "O57": [10.31, 6.94, 0.97], "O58": [4.65, 1.5, 1.64], "O60": [5.57, 5.24, 11.03], "O62": [6.67, 10.1, 1.32], "O63": [3.36, 4.68, 1.48], "O68": [7.63, 7.43, 1.51], "O69": [7.94, 4.89, 0.84], "O71": [1.2, 6.28, 9.53], "O72": [6.73, 1.02, 3.47], "O73": [8.79, 2.86, 3.29], "Ta77": [4.63, 6.25, 12.15], "Ta79": [0.25, 5.97, 4.29], "Ta82": [6.11, 8.49, 1.98], "Ta91": [8.76, 6.71, 11.46], "Ta98": [3.26, 6.04, 8.99], "La105": [7.86, 4.85, 3.05]}}]}